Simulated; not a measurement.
{"formula": "Y7Pt2Se2", "space_group": "Imm2", "property": "Bader charges", "method": {"name": "r²SCAN, with Bader's analysis of the density", "program": "our DFT code", "known_error": "In our tests on over 100 crystals, our DFT code's and VASP's mean charges of an element differed by 0.01 e in the median, and by about 0.3 e at most, in perchlorates, where our DFT code's match a calculation with all the electrons."}, "notes": ["Sites are numbered by element in the order of the structure's list, and are given only where an element's atoms differ by 0.05 e or more.", "A Bader charge is not an oxidation state: in a salt it's usually smaller, and in an alloy it also counts how the atoms share the space.", "Our own script averages the atoms' charges, and gives any maximum of the density on a bond between two like atoms of a non-metal or metalloid to those atoms.", "Electrons between the atoms, as in an electride, count as an atom's unless the density has a maximum there.", "The values leave out spin–orbit coupling."], "structure": {"cell": {"a": 3.912, "b": 15.272, "c": 9.432}, "sites": [["Y", "2a", 0, 0, 0], ["Y", "4d", 0, 0.1219, 0.3999], ["Y", "4d", 0, 0.3164, 0.6095], ["Y", "4d", 0, 0.3651, 0.2506], ["Pt", "4d", 0, 0.2398, 0.9083], ["Se", "2a", 0, 0, 0.6476], ["Se", "2b", 0, 0.5, 0.7474]], "relaxed_in": "r²SCAN", "starting_structure": "a calculated one, made by putting other elements into a structure from the Materials Project or the Crystallography Open Database and relaxing it with the learned potential PET-OMat"}, "values": {"mean_charges_e": {"Y": 1.35, "Pt": -3.07, "Se": -1.66}, "charges_of_unlike_sites_e": {"Y1": 1.06, "Y2": 1.5, "Y3": 1.35, "Y4": 1.34}, "mean_basin_volumes_Å3": {"Y": 19.5, "Pt": 39.8, "Se": 32.7}}, "ground_state": {"method": "r²SCAN", "program": "our DFT code", "energy_above_hull_meV_per_atom": 18, "magnetic_order": "none"}, "run_times": {"this_property": ["Our DFT code, r²SCAN single point with Bader charges (11 atoms, 320 k-points): 66 s on 4 vCPUs (AMD EPYC)."]}}